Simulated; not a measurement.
{"formula": "Ca2Pt2Si3", "space_group": "Cmcm", "property": "Bader charges", "method": {"name": "r²SCAN, with Bader's analysis of the density", "program": "our DFT code", "known_error": "In our tests on over 100 crystals, our DFT code's and VASP's mean charges of an element differed by 0.01 e in the median, and by about 0.3 e at most, in perchlorates, where our DFT code's match a calculation with all the electrons."}, "notes": ["Sites are numbered by element in the order of the structure's list, and are given only where an element's atoms differ by 0.05 e or more.", "A Bader charge is not an oxidation state: in a salt it's usually smaller, and in an alloy it also counts how the atoms share the space.", "Our own script averages the atoms' charges, and gives any maximum of the density on a bond between two like atoms of a non-metal or metalloid to those atoms.", "Electrons between the atoms, as in an electride, count as an atom's unless the density has a maximum there.", "The values leave out spin–orbit coupling."], "values": {"mean_charges_e": {"Ca": 1.37, "Pt": -1.22, "Si": -0.1}, "charges_of_unlike_sites_e": {"Ca1": 1.4, "Ca2": 1.34, "Si1": 0.56, "Si2": -0.43}, "mean_basin_volumes_Å3": {"Ca": 12.6, "Pt": 23.3, "Si": 18.8}}, "structure": {"cell": {"a": 4.241, "b": 17.341, "c": 6.976}, "sites": [["Ca", "4c", 0, 0.0614, 0.25], ["Ca", "4c", 0, 0.8464, 0.25], ["Pt", "8f", 0, 0.3106, 0.5478], ["Si", "4c", 0, 0.232, 0.25], ["Si", "8f", 0, 0.4403, 0.0772]], "relaxed_in": "r²SCAN", "starting_structure": "a calculated one from the Alexandria database"}, "ground_state": {"method": "r²SCAN", "program": "our DFT code", "energy_above_hull_meV_per_atom": 102, "magnetic_order": "none"}, "run_times": {"this_property": ["Our DFT code, r²SCAN single point with Bader charges (14 atoms, 360 k-points): 11 s on 16 vCPUs (AMD EPYC)."]}}